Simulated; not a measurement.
{"formula": "Ga2O3", "crystal": "β-Ga2O3", "space_group": "C2/m", "property": "how much a point defect lowers the lattice thermal conductivity", "of": {"defect": "B on O's site", "site": "4i (0.1647, 0, 0.6094)", "charge": 3, "unpaired_electrons": 0, "masses_amu": {"B": 10.8, "O": 16.0}, "1e20_per_cm3_as_percent_of_the_atoms": 0.11}, "method": {"programs": "VASP 6.6.1, with our own scripts for the relaxations and force constants", "steps": ["The defect's spin and starting structure were taken from a separate search of ours in VASP, among several structures.", "The aim was to relax it in r²SCAN in supercells of 90 and 160 sites, and in HSE06 and PBEsol in 90, in a uniform background charge, and to take its force constants from moving the nearby atoms by ±0.02 Å, for its scattering of phonons. The runs have a cutoff of 420 eV and one k-point, away from Γ."], "sites_in_the_supercells": {"small": 90, "large": 160}}, "structure": {"host": {"cell_in_Å": {"r²SCAN": {"a": 12.276, "b": 3.047, "c": 5.822, "β": 103.8}, "HSE06": {"a": 12.285, "b": 3.042, "c": 5.807, "β": 103.736}, "PBEsol": {"a": 12.273, "b": 3.049, "c": 5.811, "β": 103.733}}, "sites_in_r²SCAN": [["Ga", "4i", 0.0907, 0.0, 0.295], ["Ga", "4i", 0.3412, 0.0, 0.1853], ["O", "4i", 0.1647, 0.0, 0.6094], ["O", "4i", 0.1733, 0.0, 0.0629], ["O", "4i", 0.4963, 0.0, 0.7561]], "starting_structure": "a measured one from the Crystallography Open Database"}}, "notes": ["VASP prints its BRMIX warning once in a charged cell's first, rough run, since that starts from neutral atoms' density. That one is harmless."], "run_times": ["r²SCAN relaxation in VASP, 3 runs (90 atoms): 1,161 to 1,628 s each on 16 vCPUs (AMD EPYC, Intel Xeon).", "r²SCAN force constants in VASP, 12 runs (90 atoms): 1,463 to 2,693 s each on 16 vCPUs (AMD EPYC, Intel Xeon).", "the change in the force constants, and the supercell's stability: 2 s on 4 vCPUs (Intel Xeon)."]}